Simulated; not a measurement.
{"formula": "C4H17MnN3O10S", "space_group": "P-1", "property": "magnetic ordering temperature, exchange couplings and magnons", "method": {"name": "r²SCAN+U+rVV10 (U = 1.7 eV on Mn) fit to collinear orders' energies, with a classical Monte Carlo", "program": "The DFT code and UppASD 6.0.2", "known_error": "On oxides and fluorides with a U it was mostly too low, and came within a quarter of the measured ordering temperature for 7 of 9 in our first test but only 1 of 11 in a second, where it gave 0.1 to 2 times the measured one, and it was far too high for a ferromagnetic iodide."}, "notes": ["These values belong to the calculated collinear order, which may well not be the real one, and another order would have others.", "The couplings are from the energies of collinear orders, with the relaxed crystal held. 16 runs were made, in cells of up to 144 atoms. The k-meshes have 8 to 18 points.", "The Curie–Weiss temperature is much rougher than an ordering temperature, and can have the wrong sign where couplings compete.", "With the same couplings, quantum spins S would have mean-field and Curie–Weiss temperatures (S + 1)/S times as large as these classical ones.", "With a U the couplings and magnons may still be too strong. Classical spins order too low, which can hide that in the temperature.", "An element's sites are numbered as they come in the structure.", "The remaining notes are on the crystal's structure and ground state.", "In our tests on oxides of divalent Mn or Ni, the gap in r²SCAN with a U was mostly too narrow, by up to 1.8 eV.", "r²SCAN+U+rVV10 can choose the wrong magnetic order, or give one to a crystal that really has none."], "caution": "Some of these results are doubtful; see the notes after them.", "values": {"curie_temperature_K": null}, "structure": {"cell": {"a": 6.518, "b": 8.409, "c": 12.877, "alpha": 76.02, "beta": 78.75, "gamma": 79.81}, "sites": [["N", "2i", 0.1655, 0.2346, 0.5011], ["N", "2i", 0.2181, 0.8446, 0.6931], ["N", "2i", 0.289, 0.9, 0.5054], ["H", "2i", 0.0741, 0.3286, 0.9266], ["H", "2i", 0.095, 0.5422, 0.27], ["H", "2i", 0.1008, 0.1706, 0.6679], ["H", "2i", 0.1621, 0.6676, 0.0855], ["H", "2i", 0.1526, 0.4747, 0.6908], ["H", "2i", 0.1772, 0.8862, 0.7627], ["H", "2i", 0.2186, 0.1141, 0.1271], ["H", "2i", 0.2492, 0.9213, 0.162], ["H", "2i", 0.2432, 0.2707, 0.3331], ["H", "2i", 0.2856, 0.7256, 0.6954], ["H", "2i", 0.3091, 0.7009, 0.4839], ["H", "2i", 0.3489, 0.9664, 0.3387], ["H", "2i", 0.3723, 0.0766, 0.855], ["H", "2i", 0.3646, 0.3227, 0.019], ["H", "2i", 0.3757, 0.3572, 0.1307], ["H", "2i", 0.4164, 0.5623, 0.4159], ["H", "2i", 0.4041, 0.8839, 0.899], ["Mn", "1a", 0, 0, 0], ["Mn", "1g", 0, 0.5, 0.5], ["C", "2i", 0.1595, 0.1253, 0.5941], ["C", "2i", 0.2241, 0.9542, 0.5982], ["C", "2i", 0.2371, 0.1801, 0.4087], ["C", "2i", 0.2959, 0.0132, 0.4125], ["O", "2i", 0.0233, 0.4559, 0.6704], ["O", "2i", 0.0479, 0.7323, 0.048], ["O", "2i", 0.1475, 0.0165, 0.1362], ["O", "2i", 0.2949, 0.5938, 0.4679], ["O", "2i", 0.2955, 0.9819, 0.8884], ["O", "2i", 0.3068, 0.4129, 0.8948], ["O", "2i", 0.3325, 0.5402, 0.1773], ["O", "2i", 0.3848, 0.2664, 0.0936], ["O", "2i", 0.4114, 0.4986, 0.7017], ["O", "2i", 0.4594, 0.7772, 0.2061], ["S", "2i", 0.4802, 0.3974, 0.8032]], "relaxed_in": "r²SCAN+U+rVV10 (U = 1.7 eV on Mn)", "starting_structure": "a measured one from the Crystallography Open Database"}, "ground_state": {"method": "r²SCAN+U+rVV10", "program": "dft", "energy_above_hull_meV_per_atom": 101, "magnetic_order": "ferromagnetic", "kind_of_order_is_decided_in_this_method": false}, "notes_on_the_results": {"notes": ["The fit is too poor for any of the figures below to be given as a value. Such a misfit comes from couplings of more than two spins, from orbitals that are filled differently in different orders, or from longer couplings than could be fitted.", "They are fitted to E = −Σ J e·e over pairs of unit vectors, so a positive J favours parallel spins. There are 7 couplings, out to 9.0 Å, which take in those of longer bonds. Of the couplings, 3 are too small to tell from none, and taken as none. The fit misses the energies by 0.00 meV per spin, where those energies span 0.03 meV per spin. The spins are Mn1 5.0 and Mn2 5.0 μB, by the orders' net moments.", "The chief couplings in meV, each with the first atom's number of such neighbours: Mn1–Mn1 −0.01 (2 at 6.52 Å); Mn2–Mn2 +0.01 (2 at 6.52 Å), 0.00 (2 at 8.41 Å); Mn1–Mn2 0.00 (2 at 6.79 Å).", "All of one atom's couplings add up to: Mn1 −0.04, Mn2 +0.01 meV.", "Cooled in UppASD, the model ends in a spiral or canted state, 0.02 meV per spin below this order. In that state the Mn1–Mn1 pairs at 6.52 Å that are parallel in this order have a mean cosine of −0.96, and the Mn1–Mn2 pairs at 6.79 Å that are parallel in this order have a mean cosine of −0.30.", "In a classical Monte Carlo (UppASD) the cooled state orders at 0.07 K, against 0.13 K in mean field. That state isn't the collinear order that was calculated. The Curie–Weiss temperature is −0.06 K for these classical spins.", "The remaining notes are on the crystal's structure and ground state.", "The magnetic order is undecided, since the lowest states are too close to rank with confidence."]}, "run_times": {"this_property": ["r²SCAN+U+rVV10 single point, 16 runs (spin-polarised): from 17 s (72 atoms, 18 k-points) to 53 s (144 atoms, 8 k-points) on 16 vCPUs, summing to 9.5 min.", "UppASD, classical Heisenberg Monte Carlo temperature scan with the model's ground state (2 spins and 5 couplings per cell, supercells of some thousands of spins): 24 s on 16 vCPUs (Intel Xeon).", "Together these used 2.6 vCPU-hours."]}}